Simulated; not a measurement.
{"material": "amorphous Al₄₅Si₃₅Ti₁₃Ba₇ oxide", "nominal_atomic_percent": {"Al": 16.64, "Ba": 2.59, "O": 63.03, "Si": 12.94, "Ti": 4.81}, "how_its_cells_were_made": "The learned potential PET-MAD-S 1.6 cooled 6 melts of about 100 atoms (starting temperature 3700 to 4400 K) at 82 to 97 K/ps, with its pressure corrected to DFT's, to 45% of their starting temperature, and then to 300 K in a few ps. VASP, in r²SCAN+rVV10 without spin, then relaxed each glass's atoms and volume at 0 K. Springs kept the hot anions from pairing. So fast a quench leaves more disorder than a real glass has, and the composition may really crystallise or unmix.", "cell": "Number 1 of 6. One cell's values scatter about the glass's.", "atoms_in_the_cell": {"Al": 16, "Ba": 3, "O": 63, "Si": 13, "Ti": 5}, "structure": {"method": "A learned potential's quench, last relaxed in r²SCAN+rVV10 by our DFT code.", "cubic_cell_side_angstrom": 10.808, "positions_angstrom": {"Al": [[1.25, 0.86, 1.27], [6.94, 2.39, 5.33], [1.03, 7.32, 4.0], [10.68, 7.73, 6.93], [9.73, 5.37, 5.47], [5.15, 9.98, 6.78], [5.56, 8.35, 4.25], [3.12, 7.58, 5.81], [5.08, 7.36, 8.09], [1.9, 6.53, 8.36], [4.77, 10.36, 9.75], [6.89, 5.34, 4.1], [8.93, 5.88, 0.1], [1.1, 3.38, 7.84], [7.49, 10.56, 8.44], [3.33, 1.4, 7.56]], "Ba": [[7.83, 5.22, 8.04], [9.17, 10.52, 3.93], [0.76, 8.37, 0.14]], "O": [[4.21, 0.51, 6.43], [0.05, 1.21, 5.48], [8.55, 7.33, 9.96], [1.75, 5.9, 3.11], [2.56, 1.94, 0.86], [5.1, 5.49, 7.41], [4.18, 4.43, 2.89], [6.7, 3.22, 9.43], [3.38, 0.7, 9.25], [7.99, 5.26, 5.44], [7.05, 9.98, 6.83], [1.53, 4.29, 1.12], [9.13, 0.0, 8.92], [4.32, 2.8, 8.26], [8.12, 1.13, 0.22], [6.64, 8.0, 0.97], [9.26, 8.65, 6.39], [6.42, 0.82, 4.74], [5.6, 6.6, 3.85], [7.25, 8.56, 4.71], [10.21, 4.85, 10.25], [4.84, 9.24, 8.32], [3.07, 7.91, 3.89], [2.23, 10.21, 1.49], [8.97, 9.5, 0.51], [6.6, 2.97, 6.9], [5.25, 6.92, 9.79], [1.78, 6.01, 10.02], [7.33, 5.14, 0.09], [10.11, 6.1, 6.96], [10.56, 3.85, 5.25], [6.26, 3.61, 4.15], [7.97, 5.53, 2.78], [4.23, 6.93, 1.52], [9.82, 6.67, 1.42], [1.97, 4.94, 7.47], [0.44, 1.16, 2.81], [3.3, 7.25, 7.57], [0.76, 7.88, 8.4], [6.69, 0.44, 2.25], [0.79, 8.82, 3.15], [4.65, 3.84, 0.02], [1.59, 3.36, 9.56], [2.0, 2.24, 6.92], [8.61, 2.08, 5.39], [4.35, 9.15, 0.15], [4.68, 8.56, 5.78], [6.66, 2.91, 1.29], [4.54, 1.76, 3.21], [5.29, 1.02, 0.06], [4.86, 9.81, 3.4], [2.43, 0.16, 4.3], [1.27, 7.7, 5.72], [10.15, 6.53, 4.11], [1.89, 3.27, 3.57], [3.46, 5.9, 5.23], [4.07, 3.32, 5.39], [6.81, 7.5, 7.25], [6.92, 9.55, 9.76], [10.8, 0.47, 0.14], [10.37, 4.41, 2.69], [10.2, 2.92, 7.57], [6.15, 0.87, 8.46]], "Si": [[6.29, 3.92, 0.06], [9.29, 0.14, 10.52], [1.19, 4.4, 2.67], [4.63, 3.25, 3.89], [5.92, 2.45, 8.24], [5.09, 7.74, 0.35], [7.75, 8.53, 10.71], [5.55, 0.49, 3.44], [9.53, 5.8, 2.74], [6.66, 1.34, 0.9], [1.02, 4.64, 10.44], [10.02, 2.53, 6.01], [7.65, 8.51, 6.31]], "Ti": [[3.59, 2.36, 10.35], [3.73, 4.73, 6.61], [1.37, 1.64, 4.3], [2.52, 9.62, 3.13], [3.82, 6.19, 3.12]]}}, "density": {"method": "The volume that VASP's r²SCAN+rVV10 gave after the learned potential's quench.", "known_error": "It was 4% from the measured density (root mean square) in 45 oxide glasses and dense films.", "g_per_cm3": 3.23}, "thermal_conductivity": {"method": "Calculated by the harmonic theory of Allen and Feldman, in r²SCAN+rVV10 without spin, by our plane-wave PAW DFT code. That relaxed the cell's atoms again at its volume, to 0.003 eV/Å, and found its force constants by perturbation theory, at 500 eV and Γ. They were interpolated to 4×4×4 wavevectors, with the long-ranged forces of the Born charges. A mode's diffusivity sums its couplings to the others by the heat flux, and we gave that sum's delta function a Gaussian's standard deviation of 1.4 meV, which is four spacings of the lower half of the modes. The modes have Bose–Einstein statistics, and the structure is frozen at every temperature. Anharmonicity, the long free paths of sound waves, any electrons' heat and a film's interfaces are left out.", "known_error": "It usually reads low, and it failed its check on films. For about 55 bulk oxide glasses at room temperature, it gave a median 0.8 of the measured value, and 0.65 to 1.1 for eight in ten. About a quarter of those were measured as diffusivities, which we multiplied by our own heat capacities. For 19 oxide and nitride films the median was 0.8 too, but that range was 0.5 to 1.6, and it predicted the changes between one laboratory's films no better than assuming none. In–Zn and In–Ga–Zn oxides read 0.45 to 0.75, and no oxide of Hf or Zr could be checked. Other temperatures are nearly unchecked, and the cold values can be much lower still, as Si₃N₄'s was at 100 K.", "at_300_k_w_per_m_k": 0.88, "along_x_y_and_z_at_300_k_w_per_m_k": [0.895, 0.86, 0.884], "by_temperature_w_per_m_k": {"100 K": 0.4, "150 K": 0.581, "200 K": 0.712, "250 K": 0.808, "300 K": 0.88, "400 K": 0.976, "500 K": 1.03, "600 K": 1.07}}, "dielectric_response": {"method": "Perturbation theory in r²SCAN+rVV10 by our DFT code, on a shifted 2×2×2 mesh, with the ions' part from the harmonic modes at Γ. One soft mode can dominate that part in a cell.", "known_error": "These weren't themselves checked against measurements. In 356 oxide cells both constants were a median 2% above those of a method in VASP, whose static constant erred by about 25% against measured oxides. That one was 1.6 to 1.8 times too high for five of nine films with much La or Zr, and only 0.4 to 0.6 of the four highest measured constants, those of Nb₂O₅, SrTa₂O₆, LaLuO₃ and a bismuth borate.", "electronic_dielectric_constant": 2.89, "static_dielectric_constant": 9.51, "mean_born_charges_e": {"Al": 2.75, "Ba": 2.72, "O": -1.82, "Si": 3.26, "Ti": 4.08}}, "run_times": ["r²SCAN+rVV10 relaxation, perturbation theory with a field and Allen–Feldman sums in our DFT code (100 atoms): 372 s on 16 vCPUs (AMD EPYC)."]}